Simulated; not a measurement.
{"compound": "Gd(C13H23)3", "formula": "C39H69Gd", "g_per_mol": 695.2, "ligands_with_charges_guessed_from_their_bond_lengths": {"C13H23": "C=C(C=C([CH2-])C(C)(C)C)C(C)(C)C, bound by 5 C in the start"}, "crystal": "This packing is hypothetical. The start is the measured structure of Nd(C13H23)3 (at 100 K, Raeder et al., 2018, doi:10.1039/c8dt03123a; COD 7047469), with its Nd replaced by Gd. A real crystal of the compound, if there is one, may pack or join in another way, which would probably make it less volatile. As it's used here, it's in P-1 and is made of molecules, with 2 C39H69Gd in a primitive cell.", "method": "Plane-wave PAW DFT in VASP 6.6.1, at 520 eV, without spin–orbit coupling. rev-vdW-DF2 relaxed the crystal, with its cell and in its starting symmetry unless a mode at Γ proved clearly unstable, and the free molecule. r²SCAN-D4, r²SCAN+rVV10 and, in all but the dearest crystals, PBE0-D4 are single points on those structures. The compound is taken to stay this crystal and to evaporate whole: melting, other crystal forms, the loss of a ligand and decomposition weren't calculated, so a value doesn't show that it can be sublimed. Each molecule is in a cube that keeps it over 9 Å from its images, with a dipole correction. The crystal's k-mesh is 2×2×1 for its energies, in a primitive cell of 10.3×10.4×20.0 Å, and repeats over at least 10.5 Å for its relaxation. PBE0's exact exchange is cut off at 7 Å in both phases. No larger or smaller molecule was tried in the vapour. Its vibrations weren't calculated, so it has no vapour pressure, and the crystal's stability is untested.", "known_errors": ["In a check against measurements, rev-vdW-DF2 met our marks for enthalpies and temperatures, but missed our mark for changes between like compounds. They're mostly halides, carbonyls, cyclopentadienyls and β-diketonates, with no amide or alkoxide. Some vibrations, single points and gases' shapes were redone after its first scores.", "On 69 measured crystals the enthalpy's mean error was 13% in rev-vdW-DF2, 13% in r²SCAN-D4, 19% in r²SCAN+rVV10 and 11% in PBE0-D4, with biases of +8%, +3%, +17% and +3%. Part of that is the measurements', as two of one compound differ by 13% on average, in the 39 that have several. In rev-vdW-DF2 the change between 92 like pairs was off by 14 kJ/mol (81% of its mean size), with the right sign in 40 of the 53 changes of 10 kJ/mol or more.", "On 29, the kelvins at which a measured pressure is reached were off by 8%, 12%, 8% and 12%, in that order of methods, and the pressures by a mean 1.0, 1.6, 1.0 and 1.7 powers of ten. For the 16 metal-organics, hypothetical packings included, log10 of the calculated pressure over the measured one averaged +1.2, +1.9, +0.1 and +2.4, and 9 M(acac)3's entropies of sublimation were 12 to 20% too high, which r²SCAN+rVV10's high enthalpies offset.", "Hypothetical packings were off by 24% in 25 enthalpies and 15% in 6 temperatures, in rev-vdW-DF2. The worst temperature, ZrBr4's, was off by -44%.", "A second DFT program, our DFT code, repeated 44 early crystals' static energies on the same structures. It differed by a mean 1.5% in r²SCAN+rVV10, but was always lower in rev-vdW-DF2: by 4 to 7% for compounds with carbon, and by up to 18% for halides.", "In small crystals, 680 eV (six tested) or finer grids (five) moved the static energies by 0.6% at most. Another 3 Å on the least vacuum and the mesh's least repeat (eleven) moved them by up to 0.3%, or 2% in SbI3. A larger cell for the vibrations moved six crystals' entropies by up to 1.6%, and their lowest optical modes by up to 7%, but in 39 whose first cell had forces of over 0.04 eV/Å it moved the entropy by up to 6%, and in 17 of those a low mode by 10 to 58%. ", "For a random 30 early molecules of over 35 atoms, a longer search of the gas's shapes, from another seed, gained at most 0.6 kJ/mol (0.3% of the static energy). "], "spin": {"net_unpaired_electrons": "0", "about": "No other spin of the crystal's own molecule was calculated. The 4f shell of Gd is held in the core, and isn't counted."}, "sublimation": [{"change": "Gd(C13H23)3, crystal → Gd(C13H23)3, gas", "static_energy_kJ_per_mol": {"rev-vdW-DF2": 174.3, "r²SCAN-D4": 146.6, "r²SCAN+rVV10": 179.0, "PBE0-D4": 136.4, "range": "42.6 kJ/mol, 27% of their mean size"}, "enthalpy_at_298_K_kJ_per_mol_guessed_as_2RT_less": {"rev-vdW-DF2": 169.4, "r²SCAN-D4": 141.7, "r²SCAN+rVV10": 174.1, "PBE0-D4": 131.5, "range": "42.6 kJ/mol, 28% of their mean size"}}], "parts_of_the_first_static_energy_kJ_per_mol": {"parting_the_rigid_molecules_in_rev-vdW-DF2": 179.0, "their_relaxing_in_the_gas_in_rev-vdW-DF2": -4.6, "the_D4_term_of_r²SCAN-D4": 111.7, "the_D4_term_of_PBE0-D4": 167.6}, "in_rev-vdW-DF2": {"mean_bonds_Å": {"relaxed_crystal": {"Gd–C": 2.792}, "gas": {"Gd–C": 2.789}}, "crystal": {"density_g_per_cm3": 1.266, "short_contacts_between_molecules_Å": {"H···H": 2.22, "C···H": 2.84, "C···C": 3.61}, "space_group": "P-1", "hall_symbol": "-P 1", "cell_Å_and_degrees": [10.272, 10.382, 19.982, 77.831, 86.811, 61.289], "fractional_sites": "Gd 0.7583 0.6070 0.7501; C 0.6508 0.4315 0.5787; C 0.8010 0.1634 0.6383; C 0.5534 0.3238 0.6793; C 0.6491 0.2786 0.9065; C 0.8639 0.2776 0.9583; C 0.9033 0.0683 0.9022; C 0.4159 0.8898 0.5709; C 0.2136 0.0134 0.6492; C 0.4151 0.0821 0.6279; C 0.3387 0.9469 0.9005; C 0.6025 0.8031 0.9490; C 0.5214 0.0316 0.8555; C 0.1524 0.4941 0.6012; C 0.0927 0.7627 0.5745; C 0.9234 0.6868 0.5295; C 0.1802 0.6985 0.8371; C 0.2482 0.4380 0.8293; C 0.0675 0.5590 0.9143; C 0.6948 0.3236 0.6494; C 0.8130 0.2397 0.8978; C 0.3817 0.9499 0.6377; C 0.5033 0.8912 0.8826; C 0.0238 0.6564 0.5915; C 0.1187 0.5872 0.8412; C 0.8818 0.4047 0.6677; C 0.9650 0.3419 0.8251; C 0.4835 0.6815 0.7008; C 0.5770 0.6405 0.8551; C 0.7863 0.8025 0.6471; C 0.8528 0.7712 0.8038; C 0.7600 0.3307 0.7692; C 0.4930 0.8670 0.7595; C 0.0188 0.6251 0.7206; C 0.7835 0.3570 0.6975; C 0.8476 0.3105 0.8272; C 0.4596 0.8240 0.7022; C 0.5285 0.7919 0.8299; C 0.9359 0.6971 0.6564; C 0.9883 0.6647 0.7862; H 0.5880 0.4020 0.5474; H 0.7486 0.4228 0.5503; H 0.5814 0.5494 0.5826; H 0.8379 0.0807 0.6875; H 0.9004 0.1585 0.6127; H 0.7441 0.1291 0.6061; H 0.4758 0.4306 0.6939; H 0.5786 0.2317 0.7243; H 0.4955 0.3065 0.6401; H 0.6037 0.2518 0.8662; H 0.5764 0.3971 0.9084; H 0.6420 0.2102 0.9554; H 0.8289 0.2324 0.0066; H 0.8155 0.3998 0.9533; H 0.9857 0.2277 0.9635; H 0.8678 0.0361 0.8603; H 0.8866 0.0076 0.9515; H 0.0229 0.0320 0.8986; H 0.3667 0.8173 0.5681; H 0.5366 0.8256 0.5654; H 0.3686 0.9846 0.5265; H 0.1481 0.1031 0.6051; H 0.1843 0.0619 0.6955; H 0.1807 0.9252 0.6556; H 0.3559 0.1631 0.5804; H 0.5340 0.0474 0.6234; H 0.3748 0.1438 0.6698; H 0.3184 0.8514 0.9210; H 0.2637 0.0153 0.8546; H 0.3101 0.0170 0.9392; H 0.7213 0.7466 0.9384; H 0.5753 0.7175 0.9783; H 0.5855 0.8810 0.9826; H 0.4997 0.0929 0.8972; H 0.4407 0.1101 0.8129; H 0.6339 0.0044 0.8389; H 0.2089 0.4783 0.5527; H 0.1148 0.4096 0.6150; H 0.2373 0.4695 0.6401; H 0.1703 0.7402 0.6168; H 0.0059 0.8813 0.5668; H 0.1546 0.7455 0.5274; H 0.9923 0.6471 0.4864; H 0.8478 0.8076 0.5116; H 0.8559 0.6292 0.5410; H 0.2759 0.6506 0.8742; H 0.0945 0.8058 0.8485; H 0.2188 0.7218 0.7856; H 0.3310 0.3897 0.8727; H 0.3060 0.4537 0.7826; H 0.2134 0.3545 0.8259; H 0.0070 0.4946 0.9183; H 0.9952 0.6643 0.9314; H 0.1652 0.4951 0.9507; H 0.9754 0.3945 0.6957; H 0.8889 0.4258 0.6123; H 0.0260 0.3471 0.7791; H 0.0257 0.3225 0.8723; H 0.4535 0.6598 0.6546; H 0.4951 0.5987 0.7470; H 0.5586 0.5703 0.8274; H 0.6052 0.5927 0.9096; H 0.7317 0.8474 0.5961; H 0.7262 0.8709 0.6842; H 0.8401 0.7930 0.8553; H 0.7677 0.8596 0.7661; H 0.6689 0.3063 0.7816; H 0.4715 0.9827 0.7495; H 0.1306 0.5352 0.7175"}, "gas": {"Gd(C13H23)3": {"search": "The learned potential OrbMol-v2 relaxed 40 shaken starts, with any groups turned, and no other isomer tried. DFT relaxed the shape that it has in the crystal's start, and the potential's lowest. They ended within 0.3 kJ/mol.", "ligand_atoms_at_bonding_distance": "Gd has 15 C", "dipole_D": 0.2, "structure_Å": "Gd -0.001 0.014 0.003; C -1.957 -3.624 -2.241; C -4.133 -2.400 -2.369; C -2.227 -1.709 -3.816; C -2.676 2.715 -2.810; C -2.327 3.825 -0.599; C -4.473 2.635 -1.094; C 2.664 -3.375 -1.871; C 3.931 -1.672 -3.195; C 4.293 -1.862 -0.738; C 3.332 3.422 -2.311; C 1.925 4.072 -0.345; C 3.940 2.627 -0.035; C 0.082 -4.297 1.875; C -1.602 -3.063 3.240; C 0.721 -3.341 4.096; C 0.593 1.791 4.959; C -1.735 1.396 4.180; C -0.375 3.220 3.146; C -2.595 -2.233 -2.414; C -2.939 2.596 -1.298; C 3.223 -1.939 -1.844; C 2.750 2.928 -0.964; C -0.120 -3.097 2.819; C -0.322 1.787 3.710; C -1.993 -1.822 -0.010; C -2.316 1.232 0.716; C 0.868 -1.174 -2.272; C 0.604 1.936 -1.811; C 1.464 -1.845 1.322; C 1.403 1.244 1.969; C -2.326 0.135 -1.530; C 2.483 0.406 -1.200; C -0.155 -0.557 2.727; C -2.266 -1.266 -1.244; C -2.481 1.255 -0.662; C 2.111 -0.858 -1.758; C 1.882 1.692 -1.329; C 0.427 -1.766 2.232; C 0.339 0.781 2.729; H -2.159 -4.234 -3.136; H -2.376 -4.168 -1.382; H -0.866 -3.562 -2.106; H -4.637 -1.431 -2.515; H -4.454 -2.810 -1.400; H -4.463 -3.085 -3.168; H -1.153 -1.504 -3.926; H -2.783 -0.798 -4.084; H -2.498 -2.474 -4.561; H -3.257 1.982 -3.390; H -1.615 2.598 -3.070; H -2.996 3.712 -3.149; H -2.627 4.740 -1.135; H -1.229 3.778 -0.580; H -2.680 3.933 0.437; H -4.954 1.771 -1.579; H -4.889 3.556 -1.535; H -4.728 2.613 -0.024; H 2.089 -3.578 -2.786; H 2.014 -3.578 -1.007; H 3.499 -4.092 -1.851; H 4.740 -2.406 -3.349; H 4.371 -0.663 -3.214; H 3.221 -1.752 -4.032; H 3.873 -1.984 0.270; H 4.861 -0.921 -0.766; H 5.021 -2.674 -0.894; H 2.528 3.711 -3.004; H 3.932 2.633 -2.791; H 3.982 4.297 -2.143; H 1.364 3.737 0.539; H 1.207 4.501 -1.060; H 2.599 4.888 -0.041; H 4.459 3.572 0.194; H 4.680 1.966 -0.510; H 3.634 2.175 0.919; H -0.395 -5.189 2.310; H 1.146 -4.539 1.735; H -0.361 -4.119 0.884; H -2.277 -2.836 2.404; H -1.794 -2.339 4.046; H -1.880 -4.053 3.633; H 0.588 -2.517 4.815; H 1.791 -3.414 3.852; H 0.406 -4.280 4.582; H 0.660 0.782 5.397; H 0.185 2.473 5.723; H 1.610 2.121 4.701; H -2.126 2.192 4.832; H -1.732 0.471 4.776; H -2.442 1.269 3.348; H -0.888 3.256 2.174; H 0.628 3.653 3.016; H -0.916 3.872 3.850; H -2.089 -1.280 0.929; H -1.929 -2.900 0.109; H -2.403 0.320 1.303; H -2.465 2.142 1.292; H 0.661 -2.174 -2.642; H 0.137 -0.429 -2.581; H 0.076 1.237 -2.457; H 0.239 2.958 -1.877; H 1.819 -2.809 0.972; H 2.143 -1.020 1.112; H 1.710 2.284 2.048; H 2.177 0.585 1.578; H -2.425 0.370 -2.585; H 3.462 0.414 -0.733; H -1.043 -0.706 3.333"}}}, "run_times": ["r²SCAN single point on a molecule, to choose its spin, in VASP (109 atoms): 86 s on 32 vCPUs (AMD EPYC).", "rev-vdW-DF2 relaxation of a crystal and its cell in VASP (218 atoms): 2,467 s on 32 vCPUs (AMD EPYC).", "single points on a crystal, up to r²SCAN+rVV10, in VASP (218 atoms): 781 s on 32 vCPUs (AMD EPYC).", "single points on a crystal, up to PBE0, in VASP (218 atoms): 5,228 s on 32 vCPUs (AMD EPYC).", "rev-vdW-DF2 single point on a molecule in its crystal's shape, in VASP (109 atoms): 164 s on 32 vCPUs (AMD EPYC).", "a search of a molecule's shapes, with the learned potential OrbMol-v2 (109 atoms): 1,018 s on 8 vCPUs (Intel Xeon).", "rev-vdW-DF2 relaxation of a molecule in VASP, 2 runs (109 atoms): 3,223 to 4,069 s each on 32 vCPUs (AMD EPYC, Intel Xeon).", "single points on a molecule, up to r²SCAN+rVV10, in VASP (109 atoms): 845 s on 32 vCPUs (AMD EPYC).", "single points on a molecule, up to PBE0, in VASP (109 atoms): 980 s on 32 vCPUs (AMD EPYC)."]}